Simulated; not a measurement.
{"formula": "Sc3SnB", "space_group": "Pm-3m", "property": "pair of antisites", "of": {"defect": "Sc and Sn on each other's sites", "charge": 0}, "method": {"name": "r²SCAN supercell, relaxed in a fixed cell", "program": "dft", "known_error": "It wasn't checked against measurement; in our tests larger cells changed it by up to 0.52 eV, and may change it by more where the two atoms aren't neighbours or leave their sites."}, "notes": ["Two nearby atoms of unlike elements, from among B, Sc and Sn, were exchanged in a supercell of 50 atoms that repeats every 10.4 Å, and all atoms were relaxed in the fixed cell.", "The values leave out spin–orbit coupling."], "caution": "The crystal's structure or ground state is in some doubt; see the notes after the results.", "values": {"energy_to_exchange_two_nearby_atoms_eV": 5.06}, "structure": {"cell": {"a": 4.647}, "sites": [["Sc", "3c", 0, 0.5, 0.5], ["Sn", "1a", 0, 0, 0], ["B", "1b", 0.5, 0.5, 0.5]], "relaxed_in": "r²SCAN", "starting_structure": "a measured one from the Crystallography Open Database"}, "ground_state": {"method": "r²SCAN", "program": "dft", "energy_above_hull_meV_per_atom": 0, "magnetic_order": "none"}, "notes_on_the_results": {"notes": ["The cheapest pair that stays exchanged is Sc–Sn (3.29 Å), whose exchange takes 5.06 eV.", "The mean distance to the atoms that were nearest to each site goes from 2.32 to 2.32 Å with Sn on Sc's site (2 B) and from 3.29 to 3.31 Å with Sc on Sn's site (1 Sn and 11 Sc, which end at 3.06 to 3.44 Å).", "The exchanged atoms' moments: Sc +0.6 μB, against +0.0 on its own site. Each is counted in a sphere whose size follows the atom's shortest bond, so part of a change can come from that. It has a moment of 2.98 μB.", "A learned potential (PET-OMat) gave DFT its first guess, and found no other low minimum by pushing the atoms around this pair, leaving aside any in which it goes back. B–Sc (2.32 Å) and B–Sc (5.20 Å) don't count, since on relaxing one of the two atoms goes back to its own site, or to another site of its element, or a like atom takes the site that it left. A further pair was relaxed only with that potential, which can't rule out B–Sn (4.02 Å).", "The remaining notes are on the crystal's structure and ground state.", "Its volume ends 5% larger than in the measured structure from which it began, which is beyond the usual error."]}, "run_times": {"this_property": ["The learned potential PET-OMat, relaxations of a supercell with an antisite pair, 2 runs (50 atoms): 51 s (3 defect positions) and 71 s (1 defect position) on 16 vCPUs (AMD EPYC).", "r²SCAN relaxation in a fixed cell, 6 runs (50 atoms, 18 k-points): from 39 s (4 steps) to 3.5 min (22 steps) on 16 vCPUs (AMD EPYC), summing to 10 min.", "r²SCAN single point, 9 runs: from 20 s (5 atoms, 1,500 k-points) to 9.7 min (50 atoms, 150 k-points, spin-polarised) on 16 vCPUs (AMD EPYC), summing to 34 min.", "r²SCAN single point (5 atoms, 180 k-points): 10 s on 4 vCPUs (AMD EPYC).", "Together these used 12 vCPU-hours.", "Its runs, timed or not, include those on the perfect crystal."]}}